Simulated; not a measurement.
{"series": "Single H atoms in oxygen vacancies in amorphous InGaZnO₄", "what_changes": "its density, by the room that its melt was given", "about": "These values are gathered from the members' own records, and the series may have further members that aren't given here. A pair of members is compared in the methods that have both. The methods disagree on it if two put it in opposite orders, each by more than any stated margin, and it's otherwise too close to tell if one is within that margin. Signs are counted likewise. A percentage is null where the mean size is within the margin. Agreement between methods doesn't show that they're right.", "quantities": [{"quantity": "the share of sites that aren't at charge +1 with the Fermi level at the conduction edge, before any hop, in %", "methods_and_checks": ["Plane-wave PAW DFT, in periodic amorphous cells of about 72 metal atoms that a learned potential quenched and r²SCAN relaxed. r²SCAN found the structures, and the hybrids are single points there. DD-PBE0 has 1/ε∞ of exact exchange, and HISS is a double range-separated hybrid. \"HSE06, relaxed\" is no single point, but has each structure converged again in HSE06. At each charge DFT relaxed starting structures about the site, and for a full shell that stayed there a learned potential proposed more. The lowest form at the site was taken, which needn't be the lowest in the cell. Where hops were searched, it then settled, step by step, into any lower minimum that it reaches with its electrons kept, either over less than 0.2 eV or, if that minimum is no hop away, by a way no higher than its lowest hop. Values are for the settled form unless they say otherwise. Only forms with the H on metal were searched, and a hydroxyl beside trapped electrons may lie lower. Further electrons count as the defect's if a metal within 4.2 Å of the H has a good share of them, so their trap may be a new bond beside it. Some starts at −1 moved metals or an O by 1 to 3 Å to make room for one, and how fast such a form arises is unknown. The learned potential followed up only the first round of those starts, and only where that gave a new or lower form. A formation energy has the Fermi level at the conduction edge, counts O from ½O₂ and H from ½H₂ at rest, and has Kumagai and Oba's correction for a charge's images. A level (q/q′) is the Fermi level at which those charges tie. Levels are counted from the same method's conduction edge in the perfect cell, with its atoms at rest, so a negative one is in the gap and a positive one in the band. A site that traps nothing in r²SCAN counts as a donor in the hybrids too, in which no search was made. From each method's conduction edge, 29 levels lay on average 0.57 eV higher in r²SCAN than in the RPA with G₀W₀'s edge, and 0.40 higher in HSE06 (19 and 14% of G₀W₀'s gap). DD-PBE0's and HISS's differed from the RPA's by 2 and 5% of it (root mean squares), though their gaps are 17% wider. In a larger sample r²SCAN's offset from the RPA was about 60% greater in Ga₂O₃ than in In-rich films, and HSE06's 35% (from seven and eight levels), so both probably understate a fall in levels with Ga. Shallow forms may ionise in a larger cell, and are commonest in films with little Ga. We found no measured thermodynamic level or formation energy of this defect in an amorphous film, so those and their trends with composition are unchecked. In crystalline ZnO, r²SCAN makes H on an O site a shallow donor, as is observed. Five of hydrogen's harmonic wavenumbers in crystalline ZnO and In₂O₃ were 5.3% from measured ones in r²SCAN (root mean square, with the stretches' anharmonicity taken out), which just misses our bar of 5%. This defect's two were 8% low and 5% high. HSE06's gap of amorphous InGaZnO₄ is 21% under measured ones, and DD-PBE0's and HISS's are 8 to 9% over."], "members": [{"member": "5.84 g/cm³, cooled at 10 K/ps", "note": "Of 48 sites.", "r²SCAN": 0.0, "HSE06": 0.0, "DD-PBE0": 8.0, "HISS": 6.0}, {"member": "5.53 g/cm³, cooled at 10 K/ps", "note": "Of 24 sites.", "r²SCAN": 0.0, "HSE06": 4.0, "HISS": 29.0}, {"member": "5.24 g/cm³, cooled at 10 K/ps", "note": "Of 24 sites.", "r²SCAN": 0.0, "HSE06": 4.0, "DD-PBE0": 54.0, "HISS": 29.0}, {"member": "4.75 g/cm³, cooled at 10 K/ps", "note": "Of 24 sites.", "r²SCAN": 0.0, "HSE06": 12.0, "DD-PBE0": 92.0}]}, {"quantity": "the mean over sites of the level (+1/−1) from the conduction edge, in eV", "methods_and_checks": ["Plane-wave PAW DFT, in periodic amorphous cells of about 72 metal atoms that a learned potential quenched and r²SCAN relaxed. r²SCAN found the structures, and the hybrids are single points there. DD-PBE0 has 1/ε∞ of exact exchange, and HISS is a double range-separated hybrid. \"HSE06, relaxed\" is no single point, but has each structure converged again in HSE06. At each charge DFT relaxed starting structures about the site, and for a full shell that stayed there a learned potential proposed more. The lowest form at the site was taken, which needn't be the lowest in the cell. Where hops were searched, it then settled, step by step, into any lower minimum that it reaches with its electrons kept, either over less than 0.2 eV or, if that minimum is no hop away, by a way no higher than its lowest hop. Values are for the settled form unless they say otherwise. Only forms with the H on metal were searched, and a hydroxyl beside trapped electrons may lie lower. Further electrons count as the defect's if a metal within 4.2 Å of the H has a good share of them, so their trap may be a new bond beside it. Some starts at −1 moved metals or an O by 1 to 3 Å to make room for one, and how fast such a form arises is unknown. The learned potential followed up only the first round of those starts, and only where that gave a new or lower form. A formation energy has the Fermi level at the conduction edge, counts O from ½O₂ and H from ½H₂ at rest, and has Kumagai and Oba's correction for a charge's images. A level (q/q′) is the Fermi level at which those charges tie. Levels are counted from the same method's conduction edge in the perfect cell, with its atoms at rest, so a negative one is in the gap and a positive one in the band. A site that has no such form, as one that traps nothing, has no value. Two sites of a cell that give the same values, as where they lead to one form, count once. The methods share their sites, so they can agree on a difference that is only the sites' scatter, and the margin is only about one standard error of a difference. From each method's conduction edge, 29 levels lay on average 0.57 eV higher in r²SCAN than in the RPA with G₀W₀'s edge, and 0.40 higher in HSE06 (19 and 14% of G₀W₀'s gap). DD-PBE0's and HISS's differed from the RPA's by 2 and 5% of it (root mean squares), though their gaps are 17% wider. In a larger sample r²SCAN's offset from the RPA was about 60% greater in Ga₂O₃ than in In-rich films, and HSE06's 35% (from seven and eight levels), so both probably understate a fall in levels with Ga. Shallow forms may ionise in a larger cell, and are commonest in films with little Ga. We found no measured thermodynamic level or formation energy of this defect in an amorphous film, so those and their trends with composition are unchecked. In crystalline ZnO, r²SCAN makes H on an O site a shallow donor, as is observed. Five of hydrogen's harmonic wavenumbers in crystalline ZnO and In₂O₃ were 5.3% from measured ones in r²SCAN (root mean square, with the stretches' anharmonicity taken out), which just misses our bar of 5%. This defect's two were 8% low and 5% high. HSE06's gap of amorphous InGaZnO₄ is 21% under measured ones, and DD-PBE0's and HISS's are 8 to 9% over."], "members": [{"member": "5.84 g/cm³, cooled at 10 K/ps", "note": "Over 46 of 48 sites, with a standard error of about 0.04. At 24 of those 46 sites it rests on a form that is shallow in r²SCAN, with a filled level over the conduction edge or within 0.3 eV of it, and half or more of such forms ionised in a larger cell.", "r²SCAN": 0.88, "HSE06": 0.69, "DD-PBE0": 0.3, "HISS": 0.42, "HSE06, relaxed": 0.65}, {"member": "5.53 g/cm³, cooled at 10 K/ps", "note": "Over 23 of 24 sites, with a standard error of about 0.05. At 5 of those 23 sites it rests on a form that is shallow in r²SCAN, with a filled level over the conduction edge or within 0.3 eV of it, and half or more of such forms ionised in a larger cell.", "r²SCAN": 0.66, "HSE06": 0.45, "DD-PBE0": 0.0, "HISS": 0.16, "HSE06, relaxed": 0.41}, {"member": "5.24 g/cm³, cooled at 10 K/ps", "note": "Over 21 of 24 sites, with a standard error of about 0.06. At 4 of those 21 sites it rests on a form that is shallow in r²SCAN, with a filled level over the conduction edge or within 0.3 eV of it, and half or more of such forms ionised in a larger cell.", "r²SCAN": 0.61, "HSE06": 0.4, "DD-PBE0": -0.09, "HISS": 0.14, "HSE06, relaxed": 0.35}, {"member": "4.75 g/cm³, cooled at 10 K/ps", "note": "Over 23 of 24 sites, with a standard error of about 0.05. At 1 of the film's sites the form at charge −1 lies over 1 eV above another trap that its search found, and such sites raise the mean. At 9 of those 23 sites it rests on a form that is shallow in r²SCAN, with a filled level over the conduction edge or within 0.3 eV of it, and half or more of such forms ionised in a larger cell.", "r²SCAN": 0.5, "HSE06": 0.29, "DD-PBE0": -0.25, "HISS": 0.1, "HSE06, relaxed": 0.26}], "agreement": {"margin": 0.08, "all methods": {"on_each_member's_sign": {"agree": 1, "disagree": 2, "too_close_to_tell": 1}, "on_each_pair's_order": {"agree": 3, "disagree": 0, "too_close_to_tell": 3}}, "HSE06 against r²SCAN": {"on_each_member's_sign": {"agree": 4, "disagree": 0}, "on_each_pair's_order": {"agree": 5, "disagree": 0, "too_close_to_tell": 1}, "mean_difference": -0.205, "mean_absolute_difference_as_percent_of_the_mean_size": 30.9, "mean_absolute_difference_in_changes_between_members_as_percent_of_their_mean_size": 5.0}, "DD-PBE0 against r²SCAN": {"on_each_member's_sign": {"agree": 1, "disagree": 2, "too_close_to_tell": 1}, "on_each_pair's_order": {"agree": 5, "disagree": 0, "too_close_to_tell": 1}, "mean_difference": -0.672, "mean_absolute_difference_as_percent_of_the_mean_size": 101.5, "mean_absolute_difference_in_changes_between_members_as_percent_of_their_mean_size": 46.2}, "HISS against r²SCAN": {"on_each_member's_sign": {"agree": 4, "disagree": 0}, "on_each_pair's_order": {"agree": 3, "disagree": 0, "too_close_to_tell": 3}, "mean_difference": -0.458, "mean_absolute_difference_as_percent_of_the_mean_size": 69.1, "mean_absolute_difference_in_changes_between_members_as_percent_of_their_mean_size": 26.1}, "HSE06, relaxed against r²SCAN": {"on_each_member's_sign": {"agree": 4, "disagree": 0}, "on_each_pair's_order": {"agree": 5, "disagree": 0, "too_close_to_tell": 1}, "mean_difference": -0.245, "mean_absolute_difference_as_percent_of_the_mean_size": 37.0, "mean_absolute_difference_in_changes_between_members_as_percent_of_their_mean_size": 8.4}}}, {"quantity": "the mean over sites of the level (+1/−1) from the conduction edge once each charge has made the most downhill of its lowest few hops, if any, in eV", "methods_and_checks": ["Plane-wave PAW DFT, in periodic amorphous cells of about 72 metal atoms that a learned potential quenched and r²SCAN relaxed. r²SCAN found the structures, and the hybrids are single points there. DD-PBE0 has 1/ε∞ of exact exchange, and HISS is a double range-separated hybrid. \"HSE06, relaxed\" is no single point, but has each structure converged again in HSE06. At each charge DFT relaxed starting structures about the site, and for a full shell that stayed there a learned potential proposed more. The lowest form at the site was taken, which needn't be the lowest in the cell. Where hops were searched, it then settled, step by step, into any lower minimum that it reaches with its electrons kept, either over less than 0.2 eV or, if that minimum is no hop away, by a way no higher than its lowest hop. Values are for the settled form unless they say otherwise. Only forms with the H on metal were searched, and a hydroxyl beside trapped electrons may lie lower. Further electrons count as the defect's if a metal within 4.2 Å of the H has a good share of them, so their trap may be a new bond beside it. Some starts at −1 moved metals or an O by 1 to 3 Å to make room for one, and how fast such a form arises is unknown. The learned potential followed up only the first round of those starts, and only where that gave a new or lower form. A formation energy has the Fermi level at the conduction edge, counts O from ½O₂ and H from ½H₂ at rest, and has Kumagai and Oba's correction for a charge's images. A level (q/q′) is the Fermi level at which those charges tie. Levels are counted from the same method's conduction edge in the perfect cell, with its atoms at rest, so a negative one is in the gap and a positive one in the band. A site that has no such form, as one that traps nothing, has no value. Two sites of a cell that give the same values, as where they lead to one form, count once. The methods share their sites, so they can agree on a difference that is only the sites' scatter, and the margin is only about one standard error of a difference. From each method's conduction edge, 29 levels lay on average 0.57 eV higher in r²SCAN than in the RPA with G₀W₀'s edge, and 0.40 higher in HSE06 (19 and 14% of G₀W₀'s gap). DD-PBE0's and HISS's differed from the RPA's by 2 and 5% of it (root mean squares), though their gaps are 17% wider. In a larger sample r²SCAN's offset from the RPA was about 60% greater in Ga₂O₃ than in In-rich films, and HSE06's 35% (from seven and eight levels), so both probably understate a fall in levels with Ga. Shallow forms may ionise in a larger cell, and are commonest in films with little Ga. We found no measured thermodynamic level or formation energy of this defect in an amorphous film, so those and their trends with composition are unchecked. In crystalline ZnO, r²SCAN makes H on an O site a shallow donor, as is observed. Five of hydrogen's harmonic wavenumbers in crystalline ZnO and In₂O₃ were 5.3% from measured ones in r²SCAN (root mean square, with the stretches' anharmonicity taken out), which just misses our bar of 5%. This defect's two were 8% low and 5% high. HSE06's gap of amorphous InGaZnO₄ is 21% under measured ones, and DD-PBE0's and HISS's are 8 to 9% over."], "members": [{"member": "5.84 g/cm³, cooled at 10 K/ps", "note": "Over 45 of 48 sites, with a standard error of about 0.04. At 23 of those 45 sites it rests on a form that is shallow in r²SCAN, with a filled level over the conduction edge or within 0.3 eV of it, and half or more of such forms ionised in a larger cell.", "r²SCAN": 0.95, "HSE06": 0.76, "DD-PBE0": 0.37, "HISS": 0.47, "HSE06, relaxed": 0.73}, {"member": "5.53 g/cm³, cooled at 10 K/ps", "note": "Over 22 of 24 sites, with a standard error of about 0.05. At 5 of those 22 sites it rests on a form that is shallow in r²SCAN, with a filled level over the conduction edge or within 0.3 eV of it, and half or more of such forms ionised in a larger cell.", "r²SCAN": 0.77, "HSE06": 0.58, "DD-PBE0": 0.12, "HISS": 0.26, "HSE06, relaxed": 0.54}, {"member": "5.24 g/cm³, cooled at 10 K/ps", "note": "Over 22 of 24 sites, with a standard error of about 0.05. At 5 of those 22 sites it rests on a form that is shallow in r²SCAN, with a filled level over the conduction edge or within 0.3 eV of it, and half or more of such forms ionised in a larger cell.", "r²SCAN": 0.73, "HSE06": 0.54, "DD-PBE0": 0.05, "HISS": 0.26, "HSE06, relaxed": 0.5}, {"member": "4.75 g/cm³, cooled at 10 K/ps", "note": "Over 23 of 24 sites, with a standard error of about 0.05. At 1 of the film's sites the form at charge −1 lies over 1 eV above another trap that its search found, and such sites raise the mean. At 9 of those 23 sites it rests on a form that is shallow in r²SCAN, with a filled level over the conduction edge or within 0.3 eV of it, and half or more of such forms ionised in a larger cell.", "r²SCAN": 0.6, "HSE06": 0.41, "DD-PBE0": -0.16, "HISS": 0.17, "HSE06, relaxed": 0.37}], "agreement": {"margin": 0.07, "all methods": {"on_each_member's_sign": {"agree": 2, "disagree": 1, "too_close_to_tell": 1}, "on_each_pair's_order": {"agree": 5, "disagree": 0, "too_close_to_tell": 1}}, "HSE06 against r²SCAN": {"on_each_member's_sign": {"agree": 4, "disagree": 0}, "on_each_pair's_order": {"agree": 5, "disagree": 0, "too_close_to_tell": 1}, "mean_difference": -0.19, "mean_absolute_difference_as_percent_of_the_mean_size": 24.9, "mean_absolute_difference_in_changes_between_members_as_percent_of_their_mean_size": 0.0}, "DD-PBE0 against r²SCAN": {"on_each_member's_sign": {"agree": 2, "disagree": 1, "too_close_to_tell": 1}, "on_each_pair's_order": {"agree": 5, "disagree": 0, "too_close_to_tell": 1}, "mean_difference": -0.667, "mean_absolute_difference_as_percent_of_the_mean_size": 87.5, "mean_absolute_difference_in_changes_between_members_as_percent_of_their_mean_size": 52.3}, "HISS against r²SCAN": {"on_each_member's_sign": {"agree": 4, "disagree": 0}, "on_each_pair's_order": {"agree": 5, "disagree": 0, "too_close_to_tell": 1}, "mean_difference": -0.472, "mean_absolute_difference_as_percent_of_the_mean_size": 62.0, "mean_absolute_difference_in_changes_between_members_as_percent_of_their_mean_size": 22.9}, "HSE06, relaxed against r²SCAN": {"on_each_member's_sign": {"agree": 4, "disagree": 0}, "on_each_pair's_order": {"agree": 5, "disagree": 0, "too_close_to_tell": 1}, "mean_difference": -0.227, "mean_absolute_difference_as_percent_of_the_mean_size": 29.8, "mean_absolute_difference_in_changes_between_members_as_percent_of_their_mean_size": 2.8}}}, {"quantity": "the mean over sites of the formation energy at charge +1, in eV", "methods_and_checks": ["Plane-wave PAW DFT, in periodic amorphous cells of about 72 metal atoms that a learned potential quenched and r²SCAN relaxed. r²SCAN found the structures, and the hybrids are single points there. DD-PBE0 has 1/ε∞ of exact exchange, and HISS is a double range-separated hybrid. \"HSE06, relaxed\" is no single point, but has each structure converged again in HSE06. At each charge DFT relaxed starting structures about the site, and for a full shell that stayed there a learned potential proposed more. The lowest form at the site was taken, which needn't be the lowest in the cell. Where hops were searched, it then settled, step by step, into any lower minimum that it reaches with its electrons kept, either over less than 0.2 eV or, if that minimum is no hop away, by a way no higher than its lowest hop. Values are for the settled form unless they say otherwise. Only forms with the H on metal were searched, and a hydroxyl beside trapped electrons may lie lower. Further electrons count as the defect's if a metal within 4.2 Å of the H has a good share of them, so their trap may be a new bond beside it. Some starts at −1 moved metals or an O by 1 to 3 Å to make room for one, and how fast such a form arises is unknown. The learned potential followed up only the first round of those starts, and only where that gave a new or lower form. A formation energy has the Fermi level at the conduction edge, counts O from ½O₂ and H from ½H₂ at rest, and has Kumagai and Oba's correction for a charge's images. A level (q/q′) is the Fermi level at which those charges tie. Levels are counted from the same method's conduction edge in the perfect cell, with its atoms at rest, so a negative one is in the gap and a positive one in the band. A site that has no such form, as one that traps nothing, has no value. Two sites of a cell that give the same values, as where they lead to one form, count once. The methods share their sites, so they can agree on a difference that is only the sites' scatter, and the margin is only about one standard error of a difference. From each method's conduction edge, 29 levels lay on average 0.57 eV higher in r²SCAN than in the RPA with G₀W₀'s edge, and 0.40 higher in HSE06 (19 and 14% of G₀W₀'s gap). DD-PBE0's and HISS's differed from the RPA's by 2 and 5% of it (root mean squares), though their gaps are 17% wider. In a larger sample r²SCAN's offset from the RPA was about 60% greater in Ga₂O₃ than in In-rich films, and HSE06's 35% (from seven and eight levels), so both probably understate a fall in levels with Ga. Shallow forms may ionise in a larger cell, and are commonest in films with little Ga. We found no measured thermodynamic level or formation energy of this defect in an amorphous film, so those and their trends with composition are unchecked. In crystalline ZnO, r²SCAN makes H on an O site a shallow donor, as is observed. Five of hydrogen's harmonic wavenumbers in crystalline ZnO and In₂O₃ were 5.3% from measured ones in r²SCAN (root mean square, with the stretches' anharmonicity taken out), which just misses our bar of 5%. This defect's two were 8% low and 5% high. HSE06's gap of amorphous InGaZnO₄ is 21% under measured ones, and DD-PBE0's and HISS's are 8 to 9% over."], "members": [{"member": "5.84 g/cm³, cooled at 10 K/ps", "note": "Over 46 of 48 sites, with a standard error of about 0.05.", "r²SCAN": 3.04, "HSE06": 3.08, "DD-PBE0": 3.51, "HISS": 3.67, "HSE06, relaxed": 3.11}, {"member": "5.53 g/cm³, cooled at 10 K/ps", "note": "Over 23 of 24 sites, with a standard error of about 0.08.", "r²SCAN": 2.98, "HSE06": 3.04, "DD-PBE0": 3.54, "HISS": 3.63, "HSE06, relaxed": 3.08}, {"member": "5.24 g/cm³, cooled at 10 K/ps", "note": "Over 21 of 24 sites, with a standard error of about 0.07.", "r²SCAN": 3.15, "HSE06": 3.27, "DD-PBE0": 3.85, "HISS": 3.89, "HSE06, relaxed": 3.31}, {"member": "4.75 g/cm³, cooled at 10 K/ps", "note": "Over 24 of 24 sites, with a standard error of about 0.09.", "r²SCAN": 3.21, "HSE06": 3.27, "DD-PBE0": 3.94, "HISS": 3.81, "HSE06, relaxed": 3.29}], "agreement": {"margin": 0.13, "all methods": {"on_each_member's_sign": {"agree": 4, "disagree": 0}, "on_each_pair's_order": {"agree": 3, "disagree": 0, "too_close_to_tell": 3}}, "HSE06 against r²SCAN": {"on_each_member's_sign": {"agree": 4, "disagree": 0}, "on_each_pair's_order": {"agree": 3, "disagree": 0, "too_close_to_tell": 3}, "mean_difference": 0.07, "mean_absolute_difference_as_percent_of_the_mean_size": 2.3, "mean_absolute_difference_in_changes_between_members_as_percent_of_their_mean_size": 30.0}, "DD-PBE0 against r²SCAN": {"on_each_member's_sign": {"agree": 4, "disagree": 0}, "on_each_pair's_order": {"agree": 3, "disagree": 0, "too_close_to_tell": 3}, "mean_difference": 0.615, "mean_absolute_difference_as_percent_of_the_mean_size": 19.9, "mean_absolute_difference_in_changes_between_members_as_percent_of_their_mean_size": 115.0}, "HISS against r²SCAN": {"on_each_member's_sign": {"agree": 4, "disagree": 0}, "on_each_pair's_order": {"agree": 3, "disagree": 0, "too_close_to_tell": 3}, "mean_difference": 0.655, "mean_absolute_difference_as_percent_of_the_mean_size": 21.2, "mean_absolute_difference_in_changes_between_members_as_percent_of_their_mean_size": 55.0}, "HSE06, relaxed against r²SCAN": {"on_each_member's_sign": {"agree": 4, "disagree": 0}, "on_each_pair's_order": {"agree": 3, "disagree": 0, "too_close_to_tell": 3}, "mean_difference": 0.103, "mean_absolute_difference_as_percent_of_the_mean_size": 3.3, "mean_absolute_difference_in_changes_between_members_as_percent_of_their_mean_size": 36.3}}}, {"quantity": "the mean over sites of the formation energy at charge −1, in eV", "methods_and_checks": ["Plane-wave PAW DFT, in periodic amorphous cells of about 72 metal atoms that a learned potential quenched and r²SCAN relaxed. r²SCAN found the structures, and the hybrids are single points there. DD-PBE0 has 1/ε∞ of exact exchange, and HISS is a double range-separated hybrid. \"HSE06, relaxed\" is no single point, but has each structure converged again in HSE06. At each charge DFT relaxed starting structures about the site, and for a full shell that stayed there a learned potential proposed more. The lowest form at the site was taken, which needn't be the lowest in the cell. Where hops were searched, it then settled, step by step, into any lower minimum that it reaches with its electrons kept, either over less than 0.2 eV or, if that minimum is no hop away, by a way no higher than its lowest hop. Values are for the settled form unless they say otherwise. Only forms with the H on metal were searched, and a hydroxyl beside trapped electrons may lie lower. Further electrons count as the defect's if a metal within 4.2 Å of the H has a good share of them, so their trap may be a new bond beside it. Some starts at −1 moved metals or an O by 1 to 3 Å to make room for one, and how fast such a form arises is unknown. The learned potential followed up only the first round of those starts, and only where that gave a new or lower form. A formation energy has the Fermi level at the conduction edge, counts O from ½O₂ and H from ½H₂ at rest, and has Kumagai and Oba's correction for a charge's images. A level (q/q′) is the Fermi level at which those charges tie. Levels are counted from the same method's conduction edge in the perfect cell, with its atoms at rest, so a negative one is in the gap and a positive one in the band. A site that has no such form, as one that traps nothing, has no value. Two sites of a cell that give the same values, as where they lead to one form, count once. The methods share their sites, so they can agree on a difference that is only the sites' scatter, and the margin is only about one standard error of a difference. From each method's conduction edge, 29 levels lay on average 0.57 eV higher in r²SCAN than in the RPA with G₀W₀'s edge, and 0.40 higher in HSE06 (19 and 14% of G₀W₀'s gap). DD-PBE0's and HISS's differed from the RPA's by 2 and 5% of it (root mean squares), though their gaps are 17% wider. In a larger sample r²SCAN's offset from the RPA was about 60% greater in Ga₂O₃ than in In-rich films, and HSE06's 35% (from seven and eight levels), so both probably understate a fall in levels with Ga. Shallow forms may ionise in a larger cell, and are commonest in films with little Ga. We found no measured thermodynamic level or formation energy of this defect in an amorphous film, so those and their trends with composition are unchecked. In crystalline ZnO, r²SCAN makes H on an O site a shallow donor, as is observed. Five of hydrogen's harmonic wavenumbers in crystalline ZnO and In₂O₃ were 5.3% from measured ones in r²SCAN (root mean square, with the stretches' anharmonicity taken out), which just misses our bar of 5%. This defect's two were 8% low and 5% high. HSE06's gap of amorphous InGaZnO₄ is 21% under measured ones, and DD-PBE0's and HISS's are 8 to 9% over."], "members": [{"member": "5.84 g/cm³, cooled at 10 K/ps", "note": "Over 47 of 48 sites, with a standard error of about 0.07. At 25 of those 47 sites it rests on a form that is shallow in r²SCAN, with a filled level over the conduction edge or within 0.3 eV of it, and half or more of such forms ionised in a larger cell.", "r²SCAN": 4.81, "HSE06": 4.46, "DD-PBE0": 4.11, "HISS": 4.51, "HSE06, relaxed": 4.42}, {"member": "5.53 g/cm³, cooled at 10 K/ps", "note": "Over 24 of 24 sites, with a standard error of about 0.09. At 6 of those 24 sites it rests on a form that is shallow in r²SCAN, with a filled level over the conduction edge or within 0.3 eV of it, and half or more of such forms ionised in a larger cell.", "r²SCAN": 4.31, "HSE06": 3.93, "DD-PBE0": 3.54, "HISS": 3.95, "HSE06, relaxed": 3.89}, {"member": "5.24 g/cm³, cooled at 10 K/ps", "note": "Over 23 of 24 sites, with a standard error of about 0.11. At 6 of those 23 sites it rests on a form that is shallow in r²SCAN, with a filled level over the conduction edge or within 0.3 eV of it, and half or more of such forms ionised in a larger cell.", "r²SCAN": 4.41, "HSE06": 4.11, "DD-PBE0": 3.72, "HISS": 4.21, "HSE06, relaxed": 4.07}, {"member": "4.75 g/cm³, cooled at 10 K/ps", "note": "Over 23 of 24 sites, with a standard error of about 0.09. At 1 of the film's sites the form at charge −1 lies over 1 eV above another trap that its search found, and such sites raise the mean. At 9 of those 23 sites it rests on a form that is shallow in r²SCAN, with a filled level over the conduction edge or within 0.3 eV of it, and half or more of such forms ionised in a larger cell.", "r²SCAN": 4.2, "HSE06": 3.85, "DD-PBE0": 3.43, "HISS": 3.99, "HSE06, relaxed": 3.8}], "agreement": {"margin": 0.16, "all methods": {"on_each_member's_sign": {"agree": 4, "disagree": 0}, "on_each_pair's_order": {"agree": 4, "disagree": 0, "too_close_to_tell": 2}}, "HSE06 against r²SCAN": {"on_each_member's_sign": {"agree": 4, "disagree": 0}, "on_each_pair's_order": {"agree": 4, "disagree": 0, "too_close_to_tell": 2}, "mean_difference": -0.345, "mean_absolute_difference_as_percent_of_the_mean_size": 7.8, "mean_absolute_difference_in_changes_between_members_as_percent_of_their_mean_size": 12.4}, "DD-PBE0 against r²SCAN": {"on_each_member's_sign": {"agree": 4, "disagree": 0}, "on_each_pair's_order": {"agree": 4, "disagree": 0, "too_close_to_tell": 2}, "mean_difference": -0.732, "mean_absolute_difference_as_percent_of_the_mean_size": 16.5, "mean_absolute_difference_in_changes_between_members_as_percent_of_their_mean_size": 16.1}, "HISS against r²SCAN": {"on_each_member's_sign": {"agree": 4, "disagree": 0}, "on_each_pair's_order": {"agree": 4, "disagree": 0, "too_close_to_tell": 2}, "mean_difference": -0.267, "mean_absolute_difference_as_percent_of_the_mean_size": 6.0, "mean_absolute_difference_in_changes_between_members_as_percent_of_their_mean_size": 29.5}, "HSE06, relaxed against r²SCAN": {"on_each_member's_sign": {"agree": 4, "disagree": 0}, "on_each_pair's_order": {"agree": 4, "disagree": 0, "too_close_to_tell": 2}, "mean_difference": -0.387, "mean_absolute_difference_as_percent_of_the_mean_size": 8.7, "mean_absolute_difference_in_changes_between_members_as_percent_of_their_mean_size": 13.0}}}, {"quantity": "the mean over sites of the trapped electrons' Kohn–Sham level, where it's the highest filled one, at charge −1, from the conduction edge, in eV", "methods_and_checks": ["Plane-wave PAW DFT, in periodic amorphous cells of about 72 metal atoms that a learned potential quenched and r²SCAN relaxed. r²SCAN found the structures, and the hybrids are single points there. DD-PBE0 has 1/ε∞ of exact exchange, and HISS is a double range-separated hybrid. \"HSE06, relaxed\" is no single point, but has each structure converged again in HSE06. At each charge DFT relaxed starting structures about the site, and for a full shell that stayed there a learned potential proposed more. The lowest form at the site was taken, which needn't be the lowest in the cell. Where hops were searched, it then settled, step by step, into any lower minimum that it reaches with its electrons kept, either over less than 0.2 eV or, if that minimum is no hop away, by a way no higher than its lowest hop. Values are for the settled form unless they say otherwise. Only forms with the H on metal were searched, and a hydroxyl beside trapped electrons may lie lower. Further electrons count as the defect's if a metal within 4.2 Å of the H has a good share of them, so their trap may be a new bond beside it. Some starts at −1 moved metals or an O by 1 to 3 Å to make room for one, and how fast such a form arises is unknown. The learned potential followed up only the first round of those starts, and only where that gave a new or lower form. A formation energy has the Fermi level at the conduction edge, counts O from ½O₂ and H from ½H₂ at rest, and has Kumagai and Oba's correction for a charge's images. A level (q/q′) is the Fermi level at which those charges tie. Levels are counted from the same method's conduction edge in the perfect cell, with its atoms at rest, so a negative one is in the gap and a positive one in the band. A site that has no such form, as one that traps nothing, has no value. Two sites of a cell that give the same values, as where they lead to one form, count once. The methods share their sites, so they can agree on a difference that is only the sites' scatter, and the margin is only about one standard error of a difference. From each method's conduction edge, 29 levels lay on average 0.57 eV higher in r²SCAN than in the RPA with G₀W₀'s edge, and 0.40 higher in HSE06 (19 and 14% of G₀W₀'s gap). DD-PBE0's and HISS's differed from the RPA's by 2 and 5% of it (root mean squares), though their gaps are 17% wider. In a larger sample r²SCAN's offset from the RPA was about 60% greater in Ga₂O₃ than in In-rich films, and HSE06's 35% (from seven and eight levels), so both probably understate a fall in levels with Ga. Shallow forms may ionise in a larger cell, and are commonest in films with little Ga. We found no measured thermodynamic level or formation energy of this defect in an amorphous film, so those and their trends with composition are unchecked. In crystalline ZnO, r²SCAN makes H on an O site a shallow donor, as is observed. Five of hydrogen's harmonic wavenumbers in crystalline ZnO and In₂O₃ were 5.3% from measured ones in r²SCAN (root mean square, with the stretches' anharmonicity taken out), which just misses our bar of 5%. This defect's two were 8% low and 5% high. HSE06's gap of amorphous InGaZnO₄ is 21% under measured ones, and DD-PBE0's and HISS's are 8 to 9% over."], "members": [{"member": "5.84 g/cm³, cooled at 10 K/ps", "note": "Over 46 of 48 sites, with a standard error of about 0.06. It leaves out any site whose level is buried in the valence band in one of these methods, and so may be too shallow. At 25 of those 46 sites it rests on a form that is shallow in r²SCAN, with a filled level over the conduction edge or within 0.3 eV of it, and half or more of such forms ionised in a larger cell.", "r²SCAN": -0.3, "HSE06": -0.9, "DD-PBE0": -1.74, "HISS": -1.41, "HSE06, relaxed": -0.98}, {"member": "5.53 g/cm³, cooled at 10 K/ps", "note": "Over 24 of 24 sites, with a standard error of about 0.07. It leaves out any site whose level is buried in the valence band in one of these methods, and so may be too shallow. At 6 of those 24 sites it rests on a form that is shallow in r²SCAN, with a filled level over the conduction edge or within 0.3 eV of it, and half or more of such forms ionised in a larger cell.", "r²SCAN": -0.46, "HSE06": -1.09, "DD-PBE0": -2.06, "HISS": -1.62, "HSE06, relaxed": -1.16}, {"member": "5.24 g/cm³, cooled at 10 K/ps", "note": "Over 22 of 24 sites, with a standard error of about 0.09. It leaves out any site whose level is buried in the valence band in one of these methods, and so may be too shallow. At 6 of those 22 sites it rests on a form that is shallow in r²SCAN, with a filled level over the conduction edge or within 0.3 eV of it, and half or more of such forms ionised in a larger cell.", "r²SCAN": -0.48, "HSE06": -1.1, "DD-PBE0": -2.17, "HISS": -1.61, "HSE06, relaxed": -1.16}, {"member": "4.75 g/cm³, cooled at 10 K/ps", "note": "Over 22 of 24 sites, with a standard error of about 0.08. It leaves out any site whose level is buried in the valence band in one of these methods, and so may be too shallow. At 9 of those 22 sites it rests on a form that is shallow in r²SCAN, with a filled level over the conduction edge or within 0.3 eV of it, and half or more of such forms ionised in a larger cell.", "r²SCAN": -0.32, "HSE06": -0.87, "DD-PBE0": -2.12, "HISS": -1.29, "HSE06, relaxed": -1.0}], "agreement": {"margin": 0.13, "all methods": {"on_each_member's_sign": {"agree": 4, "disagree": 0}, "on_each_pair's_order": {"agree": 2, "disagree": 0, "too_close_to_tell": 4}}, "HSE06 against r²SCAN": {"on_each_member's_sign": {"agree": 4, "disagree": 0}, "on_each_pair's_order": {"agree": 4, "disagree": 0, "too_close_to_tell": 2}, "mean_difference": -0.6, "mean_absolute_difference_as_percent_of_the_mean_size": 153.8, "mean_absolute_difference_in_changes_between_members_as_percent_of_their_mean_size": null}, "DD-PBE0 against r²SCAN": {"on_each_member's_sign": {"agree": 4, "disagree": 0}, "on_each_pair's_order": {"agree": 2, "disagree": 0, "too_close_to_tell": 4}, "mean_difference": -1.63, "mean_absolute_difference_as_percent_of_the_mean_size": 418.6, "mean_absolute_difference_in_changes_between_members_as_percent_of_their_mean_size": null}, "HISS against r²SCAN": {"on_each_member's_sign": {"agree": 4, "disagree": 0}, "on_each_pair's_order": {"agree": 4, "disagree": 0, "too_close_to_tell": 2}, "mean_difference": -1.09, "mean_absolute_difference_as_percent_of_the_mean_size": 280.1, "mean_absolute_difference_in_changes_between_members_as_percent_of_their_mean_size": null}, "HSE06, relaxed against r²SCAN": {"on_each_member's_sign": {"agree": 4, "disagree": 0}, "on_each_pair's_order": {"agree": 4, "disagree": 0, "too_close_to_tell": 2}, "mean_difference": -0.685, "mean_absolute_difference_as_percent_of_the_mean_size": 175.6, "mean_absolute_difference_in_changes_between_members_as_percent_of_their_mean_size": null}}}, {"quantity": "the mean over sites of the energy of filling the same site's vacancy from H₂, from charge 0 to +1, for each H and with electrons at the conduction edge, in eV", "methods_and_checks": ["Plane-wave PAW DFT, in periodic amorphous cells of about 72 metal atoms that a learned potential quenched and r²SCAN relaxed. r²SCAN found the structures, and the hybrids are single points there. DD-PBE0 has 1/ε∞ of exact exchange, and HISS is a double range-separated hybrid. \"HSE06, relaxed\" is no single point, but has each structure converged again in HSE06. At each charge DFT relaxed starting structures about the site, and for a full shell that stayed there a learned potential proposed more. The lowest form at the site was taken, which needn't be the lowest in the cell. Where hops were searched, it then settled, step by step, into any lower minimum that it reaches with its electrons kept, either over less than 0.2 eV or, if that minimum is no hop away, by a way no higher than its lowest hop. Values are for the settled form unless they say otherwise. Only forms with the H on metal were searched, and a hydroxyl beside trapped electrons may lie lower. Further electrons count as the defect's if a metal within 4.2 Å of the H has a good share of them, so their trap may be a new bond beside it. Some starts at −1 moved metals or an O by 1 to 3 Å to make room for one, and how fast such a form arises is unknown. The learned potential followed up only the first round of those starts, and only where that gave a new or lower form. A formation energy has the Fermi level at the conduction edge, counts O from ½O₂ and H from ½H₂ at rest, and has Kumagai and Oba's correction for a charge's images. A level (q/q′) is the Fermi level at which those charges tie. Levels are counted from the same method's conduction edge in the perfect cell, with its atoms at rest, so a negative one is in the gap and a positive one in the band. A site that has no such form, as one that traps nothing, has no value. Two sites of a cell that give the same values, as where they lead to one form, count once. The methods share their sites, so they can agree on a difference that is only the sites' scatter, and the margin is only about one standard error of a difference. From each method's conduction edge, 29 levels lay on average 0.57 eV higher in r²SCAN than in the RPA with G₀W₀'s edge, and 0.40 higher in HSE06 (19 and 14% of G₀W₀'s gap). DD-PBE0's and HISS's differed from the RPA's by 2 and 5% of it (root mean squares), though their gaps are 17% wider. In a larger sample r²SCAN's offset from the RPA was about 60% greater in Ga₂O₃ than in In-rich films, and HSE06's 35% (from seven and eight levels), so both probably understate a fall in levels with Ga. Shallow forms may ionise in a larger cell, and are commonest in films with little Ga. We found no measured thermodynamic level or formation energy of this defect in an amorphous film, so those and their trends with composition are unchecked. In crystalline ZnO, r²SCAN makes H on an O site a shallow donor, as is observed. Five of hydrogen's harmonic wavenumbers in crystalline ZnO and In₂O₃ were 5.3% from measured ones in r²SCAN (root mean square, with the stretches' anharmonicity taken out), which just misses our bar of 5%. This defect's two were 8% low and 5% high. HSE06's gap of amorphous InGaZnO₄ is 21% under measured ones, and DD-PBE0's and HISS's are 8 to 9% over."], "members": [{"member": "5.84 g/cm³, cooled at 10 K/ps", "note": "Over 43 of 48 sites, with a standard error of about 0.06.", "r²SCAN": -0.74, "HSE06": -0.52, "DD-PBE0": -0.16, "HISS": -0.39, "HSE06, relaxed": -0.49}, {"member": "5.53 g/cm³, cooled at 10 K/ps", "note": "Over 22 of 24 sites, with a standard error of about 0.09.", "r²SCAN": -0.45, "HSE06": -0.2, "DD-PBE0": 0.21, "HISS": -0.02, "HSE06, relaxed": -0.16}, {"member": "5.24 g/cm³, cooled at 10 K/ps", "note": "Over 18 of 24 sites, with a standard error of about 0.09.", "r²SCAN": -0.44, "HSE06": -0.17, "DD-PBE0": 0.28, "HISS": 0.01, "HSE06, relaxed": -0.13}, {"member": "4.75 g/cm³, cooled at 10 K/ps", "note": "Over 20 of 24 sites, with a standard error of about 0.11.", "r²SCAN": -0.32, "HSE06": -0.1, "DD-PBE0": 0.41, "HISS": 0.03, "HSE06, relaxed": -0.07}], "agreement": {"margin": 0.16, "all methods": {"on_each_member's_sign": {"agree": 0, "disagree": 3, "too_close_to_tell": 1}, "on_each_pair's_order": {"agree": 3, "disagree": 0, "too_close_to_tell": 3}}, "HSE06 against r²SCAN": {"on_each_member's_sign": {"agree": 3, "disagree": 0, "too_close_to_tell": 1}, "on_each_pair's_order": {"agree": 3, "disagree": 0, "too_close_to_tell": 3}, "mean_difference": 0.24, "mean_absolute_difference_as_percent_of_the_mean_size": 49.2, "mean_absolute_difference_in_changes_between_members_as_percent_of_their_mean_size": 14.2}, "DD-PBE0 against r²SCAN": {"on_each_member's_sign": {"agree": 0, "disagree": 3, "too_close_to_tell": 1}, "on_each_pair's_order": {"agree": 3, "disagree": 0, "too_close_to_tell": 3}, "mean_difference": 0.672, "mean_absolute_difference_as_percent_of_the_mean_size": 137.9, "mean_absolute_difference_in_changes_between_members_as_percent_of_their_mean_size": 40.2}, "HISS against r²SCAN": {"on_each_member's_sign": {"agree": 1, "disagree": 0, "too_close_to_tell": 3}, "on_each_pair's_order": {"agree": 3, "disagree": 0, "too_close_to_tell": 3}, "mean_difference": 0.395, "mean_absolute_difference_as_percent_of_the_mean_size": 81.0, "mean_absolute_difference_in_changes_between_members_as_percent_of_their_mean_size": 29.9}, "HSE06, relaxed against r²SCAN": {"on_each_member's_sign": {"agree": 1, "disagree": 0, "too_close_to_tell": 3}, "on_each_pair's_order": {"agree": 3, "disagree": 0, "too_close_to_tell": 3}, "mean_difference": 0.275, "mean_absolute_difference_as_percent_of_the_mean_size": 56.4, "mean_absolute_difference_in_changes_between_members_as_percent_of_their_mean_size": 17.3}}}, {"quantity": "the mean over sites of the energy of filling the same site's vacancy from H₂, from charge +2 to +1, for each H and with electrons at the conduction edge, in eV", "methods_and_checks": ["Plane-wave PAW DFT, in periodic amorphous cells of about 72 metal atoms that a learned potential quenched and r²SCAN relaxed. r²SCAN found the structures, and the hybrids are single points there. DD-PBE0 has 1/ε∞ of exact exchange, and HISS is a double range-separated hybrid. \"HSE06, relaxed\" is no single point, but has each structure converged again in HSE06. At each charge DFT relaxed starting structures about the site, and for a full shell that stayed there a learned potential proposed more. The lowest form at the site was taken, which needn't be the lowest in the cell. Where hops were searched, it then settled, step by step, into any lower minimum that it reaches with its electrons kept, either over less than 0.2 eV or, if that minimum is no hop away, by a way no higher than its lowest hop. Values are for the settled form unless they say otherwise. Only forms with the H on metal were searched, and a hydroxyl beside trapped electrons may lie lower. Further electrons count as the defect's if a metal within 4.2 Å of the H has a good share of them, so their trap may be a new bond beside it. Some starts at −1 moved metals or an O by 1 to 3 Å to make room for one, and how fast such a form arises is unknown. The learned potential followed up only the first round of those starts, and only where that gave a new or lower form. A formation energy has the Fermi level at the conduction edge, counts O from ½O₂ and H from ½H₂ at rest, and has Kumagai and Oba's correction for a charge's images. A level (q/q′) is the Fermi level at which those charges tie. Levels are counted from the same method's conduction edge in the perfect cell, with its atoms at rest, so a negative one is in the gap and a positive one in the band. A site that has no such form, as one that traps nothing, has no value. Two sites of a cell that give the same values, as where they lead to one form, count once. The methods share their sites, so they can agree on a difference that is only the sites' scatter, and the margin is only about one standard error of a difference. From each method's conduction edge, 29 levels lay on average 0.57 eV higher in r²SCAN than in the RPA with G₀W₀'s edge, and 0.40 higher in HSE06 (19 and 14% of G₀W₀'s gap). DD-PBE0's and HISS's differed from the RPA's by 2 and 5% of it (root mean squares), though their gaps are 17% wider. In a larger sample r²SCAN's offset from the RPA was about 60% greater in Ga₂O₃ than in In-rich films, and HSE06's 35% (from seven and eight levels), so both probably understate a fall in levels with Ga. Shallow forms may ionise in a larger cell, and are commonest in films with little Ga. We found no measured thermodynamic level or formation energy of this defect in an amorphous film, so those and their trends with composition are unchecked. In crystalline ZnO, r²SCAN makes H on an O site a shallow donor, as is observed. Five of hydrogen's harmonic wavenumbers in crystalline ZnO and In₂O₃ were 5.3% from measured ones in r²SCAN (root mean square, with the stretches' anharmonicity taken out), which just misses our bar of 5%. This defect's two were 8% low and 5% high. HSE06's gap of amorphous InGaZnO₄ is 21% under measured ones, and DD-PBE0's and HISS's are 8 to 9% over."], "members": [{"member": "5.84 g/cm³, cooled at 10 K/ps", "note": "Over 40 of 48 sites, with a standard error of about 0.07.", "r²SCAN": -0.31, "HSE06": -0.48, "DD-PBE0": -0.91, "HISS": -0.95, "HSE06, relaxed": -0.51}, {"member": "5.53 g/cm³, cooled at 10 K/ps", "note": "Over 22 of 24 sites, with a standard error of about 0.09.", "r²SCAN": -0.42, "HSE06": -0.61, "DD-PBE0": -1.1, "HISS": -1.06, "HSE06, relaxed": -0.64}, {"member": "5.24 g/cm³, cooled at 10 K/ps", "note": "Over 17 of 24 sites, with a standard error of about 0.11.", "r²SCAN": -0.54, "HSE06": -0.73, "DD-PBE0": -1.28, "HISS": -1.17, "HSE06, relaxed": -0.76}, {"member": "4.75 g/cm³, cooled at 10 K/ps", "note": "Over 17 of 24 sites, with a standard error of about 0.11.", "r²SCAN": -0.82, "HSE06": -1.04, "DD-PBE0": -1.73, "HISS": -1.48, "HSE06, relaxed": -1.07}], "agreement": {"margin": 0.16, "all methods": {"on_each_member's_sign": {"agree": 4, "disagree": 0}, "on_each_pair's_order": {"agree": 4, "disagree": 0, "too_close_to_tell": 2}}, "HSE06 against r²SCAN": {"on_each_member's_sign": {"agree": 4, "disagree": 0}, "on_each_pair's_order": {"agree": 4, "disagree": 0, "too_close_to_tell": 2}, "mean_difference": -0.193, "mean_absolute_difference_as_percent_of_the_mean_size": 36.8, "mean_absolute_difference_in_changes_between_members_as_percent_of_their_mean_size": 9.1}, "DD-PBE0 against r²SCAN": {"on_each_member's_sign": {"agree": 4, "disagree": 0}, "on_each_pair's_order": {"agree": 4, "disagree": 0, "too_close_to_tell": 2}, "mean_difference": -0.733, "mean_absolute_difference_as_percent_of_the_mean_size": 140.2, "mean_absolute_difference_in_changes_between_members_as_percent_of_their_mean_size": 60.0}, "HISS against r²SCAN": {"on_each_member's_sign": {"agree": 4, "disagree": 0}, "on_each_pair's_order": {"agree": 4, "disagree": 0, "too_close_to_tell": 2}, "mean_difference": -0.642, "mean_absolute_difference_as_percent_of_the_mean_size": 123.0, "mean_absolute_difference_in_changes_between_members_as_percent_of_their_mean_size": 5.5}, "HSE06, relaxed against r²SCAN": {"on_each_member's_sign": {"agree": 4, "disagree": 0}, "on_each_pair's_order": {"agree": 4, "disagree": 0, "too_close_to_tell": 2}, "mean_difference": -0.223, "mean_absolute_difference_as_percent_of_the_mean_size": 42.6, "mean_absolute_difference_in_changes_between_members_as_percent_of_their_mean_size": 9.1}}}, {"quantity": "the mean over sites of the barrier of the lowest hop found at charge +1 (from H on metal to a hydroxyl), in eV", "methods_and_checks": ["Plane-wave PAW DFT, in periodic amorphous cells of about 72 metal atoms that a learned potential quenched and r²SCAN relaxed. r²SCAN found the structures, and the hybrids are single points there. DD-PBE0 has 1/ε∞ of exact exchange, and HISS is a double range-separated hybrid. \"HSE06, relaxed\" is no single point, but has each structure converged again in HSE06. At each charge DFT relaxed starting structures about the site, and for a full shell that stayed there a learned potential proposed more. The lowest form at the site was taken, which needn't be the lowest in the cell. Where hops were searched, it then settled, step by step, into any lower minimum that it reaches with its electrons kept, either over less than 0.2 eV or, if that minimum is no hop away, by a way no higher than its lowest hop. Values are for the settled form unless they say otherwise. Only forms with the H on metal were searched, and a hydroxyl beside trapped electrons may lie lower. Further electrons count as the defect's if a metal within 4.2 Å of the H has a good share of them, so their trap may be a new bond beside it. Some starts at −1 moved metals or an O by 1 to 3 Å to make room for one, and how fast such a form arises is unknown. The learned potential followed up only the first round of those starts, and only where that gave a new or lower form. A hop moves an O or H by over 1.5 Å to another site, or changes what an H is bonded to. It keeps any trapped electrons at every minimum and saddle on its way, and in r²SCAN has a barrier back of at least 0.15 eV. Its barrier is r²SCAN's highest saddle over the start, with no zero-point energy or correction for images. Where it has several, those within 0.1 eV of that one were tested too, and some lower ones, as where its prefactor is large. Its rate adds the waiting time over any of them that lengthens the wait by a quarter or more in some method. An untested one may still be the slowest. A rate is along that one way, and counts no time in any minimum but the start. A hop's end may fall further. A single hop may be undone, so these aren't the activation energies of diffusion. A hop is a site's lowest of its sort in r²SCAN, even where the defect would sooner ionise. A site has no value where none of that sort was converged, and may have none where its search suggests a lower one, so those that have one needn't be typical. Nor has it one in a method in which the hop is shallow, with a filled level at its start or a counted saddle over the conduction edge or within 0.3 eV of it. Two sites of a cell that give the same values, as where they lead to one form, count once. The methods share their sites, so they can agree on a difference that is only the sites' scatter, and the margin is only about one standard error of a difference. Against the RPA at the same structures, 36 barriers of defects with H were on average 12% lower in r²SCAN, and 7 to 8% in HSE06 and DD-PBE0, while HISS's scattered by 12%. For 24 of bare vacancies, the root mean square difference was 5% in HSE06 and DD-PBE0, 10% in r²SCAN and 14% in HISS. Converged again in cells eight times as large, in r²SCAN at the lower cutoff, 61 barriers moved by 0.10 eV (root mean square; 12% of their mean), and most where the defect rearranges the film widely. Nine more had saddles whose filled level lay over r²SCAN's conduction edge or within 0.3 eV of it, and at least four of those ionised. Even with their electrons kept at the defect, the nine fell by 25% on average (17% in HSE06 at those structures), and two by over 75%. We found no measured barrier or rate that is known to be this defect's, so these values are unchecked. Models of films' anneals and transistors' drift that were built on like calculations have missed their tests against measurements."], "members": [{"member": "5.84 g/cm³, cooled at 10 K/ps", "note": "Over 42 of 48 sites, with a standard error of about 0.04. In r²SCAN the defect would probably ionise first at 6 of them.", "r²SCAN": 1.26, "HSE06": 1.32, "DD-PBE0": 1.36, "HISS": 1.54, "HSE06, relaxed": 1.32}, {"member": "5.53 g/cm³, cooled at 10 K/ps", "note": "Over 21 of 24 sites, with a standard error of about 0.05.", "r²SCAN": 1.12, "HSE06": 1.19, "DD-PBE0": 1.26, "HISS": 1.44, "HSE06, relaxed": 1.19}, {"member": "5.24 g/cm³, cooled at 10 K/ps", "note": "Over 19 of 24 sites, with a standard error of about 0.08.", "r²SCAN": 1.25, "HSE06": 1.3, "DD-PBE0": 1.38, "HISS": 1.53, "HSE06, relaxed": 1.3}, {"member": "4.75 g/cm³, cooled at 10 K/ps", "note": "Over 21 of 24 sites, with a standard error of about 0.09.", "r²SCAN": 1.21, "HSE06": 1.26, "DD-PBE0": 1.38, "HISS": 1.49, "HSE06, relaxed": 1.26}], "agreement": {"margin": 0.13, "all methods": {"on_each_member's_sign": {"agree": 4, "disagree": 0}, "on_each_pair's_order": {"agree": 0, "disagree": 0, "too_close_to_tell": 6}}, "HSE06 against r²SCAN": {"on_each_member's_sign": {"agree": 4, "disagree": 0}, "on_each_pair's_order": {"agree": 0, "disagree": 0, "too_close_to_tell": 6}, "mean_difference": 0.0575, "mean_absolute_difference_as_percent_of_the_mean_size": 4.8, "mean_absolute_difference_in_changes_between_members_as_percent_of_their_mean_size": null}, "DD-PBE0 against r²SCAN": {"on_each_member's_sign": {"agree": 4, "disagree": 0}, "on_each_pair's_order": {"agree": 0, "disagree": 0, "too_close_to_tell": 6}, "mean_difference": 0.135, "mean_absolute_difference_as_percent_of_the_mean_size": 11.2, "mean_absolute_difference_in_changes_between_members_as_percent_of_their_mean_size": null}, "HISS against r²SCAN": {"on_each_member's_sign": {"agree": 4, "disagree": 0}, "on_each_pair's_order": {"agree": 0, "disagree": 0, "too_close_to_tell": 6}, "mean_difference": 0.29, "mean_absolute_difference_as_percent_of_the_mean_size": 24.0, "mean_absolute_difference_in_changes_between_members_as_percent_of_their_mean_size": null}, "HSE06, relaxed against r²SCAN": {"on_each_member's_sign": {"agree": 4, "disagree": 0}, "on_each_pair's_order": {"agree": 0, "disagree": 0, "too_close_to_tell": 6}, "mean_difference": 0.0575, "mean_absolute_difference_as_percent_of_the_mean_size": 4.8, "mean_absolute_difference_in_changes_between_members_as_percent_of_their_mean_size": null}}}, {"quantity": "the mean over sites of log10 of the rate per second of the lowest hop found at charge +1 (from H on metal to a hydroxyl), at 400 °C", "methods_and_checks": ["Plane-wave PAW DFT, in periodic amorphous cells of about 72 metal atoms that a learned potential quenched and r²SCAN relaxed. r²SCAN found the structures, and the hybrids are single points there. DD-PBE0 has 1/ε∞ of exact exchange, and HISS is a double range-separated hybrid. \"HSE06, relaxed\" is no single point, but has each structure converged again in HSE06. At each charge DFT relaxed starting structures about the site, and for a full shell that stayed there a learned potential proposed more. The lowest form at the site was taken, which needn't be the lowest in the cell. Where hops were searched, it then settled, step by step, into any lower minimum that it reaches with its electrons kept, either over less than 0.2 eV or, if that minimum is no hop away, by a way no higher than its lowest hop. Values are for the settled form unless they say otherwise. Only forms with the H on metal were searched, and a hydroxyl beside trapped electrons may lie lower. Further electrons count as the defect's if a metal within 4.2 Å of the H has a good share of them, so their trap may be a new bond beside it. Some starts at −1 moved metals or an O by 1 to 3 Å to make room for one, and how fast such a form arises is unknown. The learned potential followed up only the first round of those starts, and only where that gave a new or lower form. A hop moves an O or H by over 1.5 Å to another site, or changes what an H is bonded to. It keeps any trapped electrons at every minimum and saddle on its way, and in r²SCAN has a barrier back of at least 0.15 eV. Its barrier is r²SCAN's highest saddle over the start, with no zero-point energy or correction for images. Where it has several, those within 0.1 eV of that one were tested too, and some lower ones, as where its prefactor is large. Its rate adds the waiting time over any of them that lengthens the wait by a quarter or more in some method. An untested one may still be the slowest. A rate is along that one way, and counts no time in any minimum but the start. A hop's end may fall further. A single hop may be undone, so these aren't the activation energies of diffusion. A hop is a site's lowest of its sort in r²SCAN, even where the defect would sooner ionise. A site has no value where none of that sort was converged, and may have none where its search suggests a lower one, so those that have one needn't be typical. Nor has it one in a method in which the hop is shallow, with a filled level at its start or a counted saddle over the conduction edge or within 0.3 eV of it. Rates are from harmonic transition-state theory with quantum modes and no thermal expansion, times Skodje and Truhlar's tunnelling factor for a parabolic barrier. A prefactor is one saddle's rate divided by exp(−barrier/kT), so it includes the zero-point energy, which the barrier leaves out. Every method's rate has r²SCAN's prefactor, in which any other mode within 15 cm⁻¹ of zero counts as 15. Two sites of a cell that give the same values, as where they lead to one form, count once. The methods share their sites, so they can agree on a difference that is only the sites' scatter, and the margin is only about one standard error of a difference. Against the RPA at the same structures, 36 barriers of defects with H were on average 12% lower in r²SCAN, and 7 to 8% in HSE06 and DD-PBE0, while HISS's scattered by 12%. For 24 of bare vacancies, the root mean square difference was 5% in HSE06 and DD-PBE0, 10% in r²SCAN and 14% in HISS. Converged again in cells eight times as large, in r²SCAN at the lower cutoff, 61 barriers moved by 0.10 eV (root mean square; 12% of their mean), and most where the defect rearranges the film widely. Nine more had saddles whose filled level lay over r²SCAN's conduction edge or within 0.3 eV of it, and at least four of those ionised. Even with their electrons kept at the defect, the nine fell by 25% on average (17% in HSE06 at those structures), and two by over 75%. We found no measured barrier or rate that is known to be this defect's, so these values are unchecked. Models of films' anneals and transistors' drift that were built on like calculations have missed their tests against measurements."], "members": [{"member": "5.84 g/cm³, cooled at 10 K/ps", "note": "Over 42 of 48 sites, with a standard error of about 0.29. In r²SCAN the defect would probably ionise first at 6 of them.", "r²SCAN": 4.4, "HSE06": 4.0, "DD-PBE0": 3.7, "HISS": 2.4, "HSE06, relaxed": 4.0}, {"member": "5.53 g/cm³, cooled at 10 K/ps", "note": "Over 21 of 24 sites, with a standard error of about 0.32.", "r²SCAN": 5.7, "HSE06": 5.2, "DD-PBE0": 4.7, "HISS": 3.3, "HSE06, relaxed": 5.2}, {"member": "5.24 g/cm³, cooled at 10 K/ps", "note": "Over 19 of 24 sites, with a standard error of about 0.54.", "r²SCAN": 4.8, "HSE06": 4.4, "DD-PBE0": 3.8, "HISS": 2.7, "HSE06, relaxed": 4.4}, {"member": "4.75 g/cm³, cooled at 10 K/ps", "note": "Over 21 of 24 sites, with a standard error of about 0.62.", "r²SCAN": 5.1, "HSE06": 4.7, "DD-PBE0": 3.8, "HISS": 3.0, "HSE06, relaxed": 4.7}], "agreement": {"margin": 0.87, "all methods": {"on_each_member's_sign": {"agree": 4, "disagree": 0}, "on_each_pair's_order": {"agree": 1, "disagree": 0, "too_close_to_tell": 5}}, "HSE06 against r²SCAN": {"on_each_member's_sign": {"agree": 4, "disagree": 0}, "on_each_pair's_order": {"agree": 1, "disagree": 0, "too_close_to_tell": 5}, "mean_difference": -0.425, "mean_absolute_difference_as_percent_of_the_mean_size": 8.5, "mean_absolute_difference_in_changes_between_members_as_percent_of_their_mean_size": null}, "DD-PBE0 against r²SCAN": {"on_each_member's_sign": {"agree": 4, "disagree": 0}, "on_each_pair's_order": {"agree": 2, "disagree": 0, "too_close_to_tell": 4}, "mean_difference": -1.0, "mean_absolute_difference_as_percent_of_the_mean_size": 20.0, "mean_absolute_difference_in_changes_between_members_as_percent_of_their_mean_size": null}, "HISS against r²SCAN": {"on_each_member's_sign": {"agree": 4, "disagree": 0}, "on_each_pair's_order": {"agree": 1, "disagree": 0, "too_close_to_tell": 5}, "mean_difference": -2.15, "mean_absolute_difference_as_percent_of_the_mean_size": 43.0, "mean_absolute_difference_in_changes_between_members_as_percent_of_their_mean_size": null}, "HSE06, relaxed against r²SCAN": {"on_each_member's_sign": {"agree": 4, "disagree": 0}, "on_each_pair's_order": {"agree": 1, "disagree": 0, "too_close_to_tell": 5}, "mean_difference": -0.425, "mean_absolute_difference_as_percent_of_the_mean_size": 8.5, "mean_absolute_difference_in_changes_between_members_as_percent_of_their_mean_size": null}}}, {"quantity": "the mean over sites of the barrier of the lowest hop found at charge +1 (H moves among the metals), in eV", "methods_and_checks": ["Plane-wave PAW DFT, in periodic amorphous cells of about 72 metal atoms that a learned potential quenched and r²SCAN relaxed. r²SCAN found the structures, and the hybrids are single points there. DD-PBE0 has 1/ε∞ of exact exchange, and HISS is a double range-separated hybrid. \"HSE06, relaxed\" is no single point, but has each structure converged again in HSE06. At each charge DFT relaxed starting structures about the site, and for a full shell that stayed there a learned potential proposed more. The lowest form at the site was taken, which needn't be the lowest in the cell. Where hops were searched, it then settled, step by step, into any lower minimum that it reaches with its electrons kept, either over less than 0.2 eV or, if that minimum is no hop away, by a way no higher than its lowest hop. Values are for the settled form unless they say otherwise. Only forms with the H on metal were searched, and a hydroxyl beside trapped electrons may lie lower. Further electrons count as the defect's if a metal within 4.2 Å of the H has a good share of them, so their trap may be a new bond beside it. Some starts at −1 moved metals or an O by 1 to 3 Å to make room for one, and how fast such a form arises is unknown. The learned potential followed up only the first round of those starts, and only where that gave a new or lower form. A hop moves an O or H by over 1.5 Å to another site, or changes what an H is bonded to. It keeps any trapped electrons at every minimum and saddle on its way, and in r²SCAN has a barrier back of at least 0.15 eV. Its barrier is r²SCAN's highest saddle over the start, with no zero-point energy or correction for images. Where it has several, those within 0.1 eV of that one were tested too, and some lower ones, as where its prefactor is large. Its rate adds the waiting time over any of them that lengthens the wait by a quarter or more in some method. An untested one may still be the slowest. A rate is along that one way, and counts no time in any minimum but the start. A hop's end may fall further. A single hop may be undone, so these aren't the activation energies of diffusion. A hop is a site's lowest of its sort in r²SCAN, even where the defect would sooner ionise. A site has no value where none of that sort was converged, and may have none where its search suggests a lower one, so those that have one needn't be typical. Nor has it one in a method in which the hop is shallow, with a filled level at its start or a counted saddle over the conduction edge or within 0.3 eV of it. Two sites of a cell that give the same values, as where they lead to one form, count once. The methods share their sites, so they can agree on a difference that is only the sites' scatter, and the margin is only about one standard error of a difference. Against the RPA at the same structures, 36 barriers of defects with H were on average 12% lower in r²SCAN, and 7 to 8% in HSE06 and DD-PBE0, while HISS's scattered by 12%. For 24 of bare vacancies, the root mean square difference was 5% in HSE06 and DD-PBE0, 10% in r²SCAN and 14% in HISS. Converged again in cells eight times as large, in r²SCAN at the lower cutoff, 61 barriers moved by 0.10 eV (root mean square; 12% of their mean), and most where the defect rearranges the film widely. Nine more had saddles whose filled level lay over r²SCAN's conduction edge or within 0.3 eV of it, and at least four of those ionised. Even with their electrons kept at the defect, the nine fell by 25% on average (17% in HSE06 at those structures), and two by over 75%. We found no measured barrier or rate that is known to be this defect's, so these values are unchecked. Models of films' anneals and transistors' drift that were built on like calculations have missed their tests against measurements."], "members": [{"member": "5.84 g/cm³, cooled at 10 K/ps", "note": "Over 31 of 48 sites, with a standard error of about 0.13. In r²SCAN the defect would probably ionise first at 3 of them.", "r²SCAN": 1.77, "HSE06": 1.81, "DD-PBE0": 1.82, "HISS": 1.91, "HSE06, relaxed": 1.8}, {"member": "5.53 g/cm³, cooled at 10 K/ps", "note": "Over 15 of 24 sites, with a standard error of about 0.22.", "r²SCAN": 1.44, "HSE06": 1.5, "DD-PBE0": 1.53, "HISS": 1.65, "HSE06, relaxed": 1.49}, {"member": "5.24 g/cm³, cooled at 10 K/ps", "note": "Over 17 of 24 sites, with a standard error of about 0.17.", "r²SCAN": 1.28, "HSE06": 1.29, "DD-PBE0": 1.3, "HISS": 1.37, "HSE06, relaxed": 1.28}, {"member": "4.75 g/cm³, cooled at 10 K/ps", "note": "Over 17 of 24 sites, with a standard error of about 0.16.", "r²SCAN": 1.53, "HSE06": 1.58, "DD-PBE0": 1.65, "HISS": 1.74, "HSE06, relaxed": 1.56}], "agreement": {"margin": 0.31, "all methods": {"on_each_member's_sign": {"agree": 4, "disagree": 0}, "on_each_pair's_order": {"agree": 1, "disagree": 0, "too_close_to_tell": 5}}, "HSE06 against r²SCAN": {"on_each_member's_sign": {"agree": 4, "disagree": 0}, "on_each_pair's_order": {"agree": 1, "disagree": 0, "too_close_to_tell": 5}, "mean_difference": 0.04, "mean_absolute_difference_as_percent_of_the_mean_size": 2.7, "mean_absolute_difference_in_changes_between_members_as_percent_of_their_mean_size": null}, "DD-PBE0 against r²SCAN": {"on_each_member's_sign": {"agree": 4, "disagree": 0}, "on_each_pair's_order": {"agree": 1, "disagree": 0, "too_close_to_tell": 5}, "mean_difference": 0.07, "mean_absolute_difference_as_percent_of_the_mean_size": 4.7, "mean_absolute_difference_in_changes_between_members_as_percent_of_their_mean_size": null}, "HISS against r²SCAN": {"on_each_member's_sign": {"agree": 4, "disagree": 0}, "on_each_pair's_order": {"agree": 1, "disagree": 0, "too_close_to_tell": 5}, "mean_difference": 0.162, "mean_absolute_difference_as_percent_of_the_mean_size": 10.8, "mean_absolute_difference_in_changes_between_members_as_percent_of_their_mean_size": null}, "HSE06, relaxed against r²SCAN": {"on_each_member's_sign": {"agree": 4, "disagree": 0}, "on_each_pair's_order": {"agree": 1, "disagree": 0, "too_close_to_tell": 5}, "mean_difference": 0.0275, "mean_absolute_difference_as_percent_of_the_mean_size": 1.8, "mean_absolute_difference_in_changes_between_members_as_percent_of_their_mean_size": null}}}, {"quantity": "the mean over sites of log10 of the rate per second of the lowest hop found at charge +1 (H moves among the metals), at 400 °C", "methods_and_checks": ["Plane-wave PAW DFT, in periodic amorphous cells of about 72 metal atoms that a learned potential quenched and r²SCAN relaxed. r²SCAN found the structures, and the hybrids are single points there. DD-PBE0 has 1/ε∞ of exact exchange, and HISS is a double range-separated hybrid. \"HSE06, relaxed\" is no single point, but has each structure converged again in HSE06. At each charge DFT relaxed starting structures about the site, and for a full shell that stayed there a learned potential proposed more. The lowest form at the site was taken, which needn't be the lowest in the cell. Where hops were searched, it then settled, step by step, into any lower minimum that it reaches with its electrons kept, either over less than 0.2 eV or, if that minimum is no hop away, by a way no higher than its lowest hop. Values are for the settled form unless they say otherwise. Only forms with the H on metal were searched, and a hydroxyl beside trapped electrons may lie lower. Further electrons count as the defect's if a metal within 4.2 Å of the H has a good share of them, so their trap may be a new bond beside it. Some starts at −1 moved metals or an O by 1 to 3 Å to make room for one, and how fast such a form arises is unknown. The learned potential followed up only the first round of those starts, and only where that gave a new or lower form. A hop moves an O or H by over 1.5 Å to another site, or changes what an H is bonded to. It keeps any trapped electrons at every minimum and saddle on its way, and in r²SCAN has a barrier back of at least 0.15 eV. Its barrier is r²SCAN's highest saddle over the start, with no zero-point energy or correction for images. Where it has several, those within 0.1 eV of that one were tested too, and some lower ones, as where its prefactor is large. Its rate adds the waiting time over any of them that lengthens the wait by a quarter or more in some method. An untested one may still be the slowest. A rate is along that one way, and counts no time in any minimum but the start. A hop's end may fall further. A single hop may be undone, so these aren't the activation energies of diffusion. A hop is a site's lowest of its sort in r²SCAN, even where the defect would sooner ionise. A site has no value where none of that sort was converged, and may have none where its search suggests a lower one, so those that have one needn't be typical. Nor has it one in a method in which the hop is shallow, with a filled level at its start or a counted saddle over the conduction edge or within 0.3 eV of it. Rates are from harmonic transition-state theory with quantum modes and no thermal expansion, times Skodje and Truhlar's tunnelling factor for a parabolic barrier. A prefactor is one saddle's rate divided by exp(−barrier/kT), so it includes the zero-point energy, which the barrier leaves out. Every method's rate has r²SCAN's prefactor, in which any other mode within 15 cm⁻¹ of zero counts as 15. Two sites of a cell that give the same values, as where they lead to one form, count once. The methods share their sites, so they can agree on a difference that is only the sites' scatter, and the margin is only about one standard error of a difference. Against the RPA at the same structures, 36 barriers of defects with H were on average 12% lower in r²SCAN, and 7 to 8% in HSE06 and DD-PBE0, while HISS's scattered by 12%. For 24 of bare vacancies, the root mean square difference was 5% in HSE06 and DD-PBE0, 10% in r²SCAN and 14% in HISS. Converged again in cells eight times as large, in r²SCAN at the lower cutoff, 61 barriers moved by 0.10 eV (root mean square; 12% of their mean), and most where the defect rearranges the film widely. Nine more had saddles whose filled level lay over r²SCAN's conduction edge or within 0.3 eV of it, and at least four of those ionised. Even with their electrons kept at the defect, the nine fell by 25% on average (17% in HSE06 at those structures), and two by over 75%. We found no measured barrier or rate that is known to be this defect's, so these values are unchecked. Models of films' anneals and transistors' drift that were built on like calculations have missed their tests against measurements."], "members": [{"member": "5.84 g/cm³, cooled at 10 K/ps", "note": "Over 31 of 48 sites, with a standard error of about 0.94. In r²SCAN the defect would probably ionise first at 3 of them.", "r²SCAN": 0.0, "HSE06": -0.3, "DD-PBE0": -0.4, "HISS": -1.1, "HSE06, relaxed": -0.2}, {"member": "5.53 g/cm³, cooled at 10 K/ps", "note": "Over 15 of 24 sites, with a standard error of about 1.62.", "r²SCAN": 2.9, "HSE06": 2.5, "DD-PBE0": 2.3, "HISS": 1.4, "HSE06, relaxed": 2.6}, {"member": "5.24 g/cm³, cooled at 10 K/ps", "note": "Over 17 of 24 sites, with a standard error of about 1.24.", "r²SCAN": 3.8, "HSE06": 3.7, "DD-PBE0": 3.6, "HISS": 3.1, "HSE06, relaxed": 3.7}, {"member": "4.75 g/cm³, cooled at 10 K/ps", "note": "Over 17 of 24 sites, with a standard error of about 1.06.", "r²SCAN": 2.7, "HSE06": 2.4, "DD-PBE0": 1.8, "HISS": 1.2, "HSE06, relaxed": 2.5}], "agreement": {"margin": 2.29, "all methods": {"on_each_member's_sign": {"agree": 1, "disagree": 0, "too_close_to_tell": 3}, "on_each_pair's_order": {"agree": 2, "disagree": 0, "too_close_to_tell": 4}}, "HSE06 against r²SCAN": {"on_each_member's_sign": {"agree": 3, "disagree": 0, "too_close_to_tell": 1}, "on_each_pair's_order": {"agree": 3, "disagree": 0, "too_close_to_tell": 3}, "mean_difference": -0.275, "mean_absolute_difference_as_percent_of_the_mean_size": 11.7, "mean_absolute_difference_in_changes_between_members_as_percent_of_their_mean_size": null}, "DD-PBE0 against r²SCAN": {"on_each_member's_sign": {"agree": 2, "disagree": 0, "too_close_to_tell": 2}, "on_each_pair's_order": {"agree": 2, "disagree": 0, "too_close_to_tell": 4}, "mean_difference": -0.525, "mean_absolute_difference_as_percent_of_the_mean_size": 22.3, "mean_absolute_difference_in_changes_between_members_as_percent_of_their_mean_size": null}, "HISS against r²SCAN": {"on_each_member's_sign": {"agree": 1, "disagree": 0, "too_close_to_tell": 3}, "on_each_pair's_order": {"agree": 3, "disagree": 0, "too_close_to_tell": 3}, "mean_difference": -1.2, "mean_absolute_difference_as_percent_of_the_mean_size": 51.1, "mean_absolute_difference_in_changes_between_members_as_percent_of_their_mean_size": null}, "HSE06, relaxed against r²SCAN": {"on_each_member's_sign": {"agree": 3, "disagree": 0, "too_close_to_tell": 1}, "on_each_pair's_order": {"agree": 3, "disagree": 0, "too_close_to_tell": 3}, "mean_difference": -0.2, "mean_absolute_difference_as_percent_of_the_mean_size": 8.5, "mean_absolute_difference_in_changes_between_members_as_percent_of_their_mean_size": null}}}]}